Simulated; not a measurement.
{"formula": "Al4B6O15", "space_group": "R3", "property": "Seebeck coefficient against doping and temperature", "of": {"carriers": "electrons"}, "method": {"name": "Boltzmann equation at a constant relaxation time, on HSE06's bands with spin–orbit coupling, as our own script fitted them to its levels and r²SCAN's", "program": "The DFT code and BoltzTraP2 26.3.1"}, "notes": ["BoltzTraP2 interpolated the bands from 92 k-points that symmetry leaves distinct, and misses further points near the edges by about 1 meV.", "Each mass is that of one parabolic band with as many electrons and the same conductivity or Seebeck coefficient.", "The values without an axis are for grains of all orientations side by side.", "While one sign of carrier conducts, the coefficient depends on how the relaxation time changes with energy, and not on its length. The second set of values has scattering in proportion to the density of states, which in doped crystals missed measurements by more, nearly always falling short, and sometimes had the wrong sign.", "The highest power factor is sought among the dopings of 10¹⁷ to 10²¹ per cm³ that give the coefficient the carriers' own sign, and leave the Fermi level within 0.5 eV of the gap.", "Doping only moves the Fermi level in the static crystal's bands, which is crude at 10²¹ per cm³. Phonon drag and polarons are left out, and whether the crystal can be so doped or so heated isn't calculated.", "The remaining notes are on the crystal's structure and ground state.", "The gap in r²SCAN is typically 20 to 30% too narrow, by our tests."], "caution": "Some of these results are doubtful; see the notes after them.", "values": {"net_doping_per_cm3": [1e+18, 1e+19, 1e+20, 1e+21], "seebeck_coefficient_microvolt_per_K": {"300 K": [-428, -235, -81, null], "600 K": [-518, -322, -142, null], "900 K": [-571, -374, -186, -44]}, "seebeck_coefficient_with_scattering_by_density_of_states_microvolt_per_K": {"300 K": [-377, -190, -52, null], "600 K": [-467, -272, -100, null], "900 K": [-518, -322, -138, 0]}, "seebeck_coefficient_by_axis_microvolt_per_K": {"a": {"300 K": [-428, -236, -81, null], "600 K": [-518, -322, -143, null], "900 K": [-572, -374, -187, -44]}, "c": {"300 K": [-427, -235, -80, null], "600 K": [-517, -321, -141, null], "900 K": [-569, -372, -184, -45]}}, "conductivity_over_relaxation_time_1e18_per_ohm_m_s": {"300 K": [0.046, 0.46, 4.4, null], "600 K": [0.044, 0.44, 4.2, null], "900 K": [0.042, 0.42, 4.1, 28]}, "conductivity_over_relaxation_time_by_axis_1e18_per_ohm_m_s": {"a": {"300 K": [0.049, 0.49, 4.7, null], "600 K": [0.047, 0.47, 4.5, null], "900 K": [0.045, 0.45, 4.3, 30]}, "c": {"300 K": [0.04, 0.4, 3.8, null], "600 K": [0.039, 0.38, 3.7, null], "900 K": [0.037, 0.36, 3.5, 23]}}, "fermi_level_above_the_conduction_band_bottom_eV": {"300 K": [-0.06, 0.0, 0.12, null], "600 K": [-0.18, -0.06, 0.1, null], "900 K": [-0.32, -0.14, 0.07, 0.47]}, "conductivity_mass_in_electron_masses": {"300 K": [0.61, 0.62, 0.64, null], "600 K": [0.64, 0.64, 0.66, null], "900 K": [0.67, 0.67, 0.7, 1.0]}, "seebeck_mass_in_electron_masses": {"300 K": [0.6, 0.6, 0.61, null], "600 K": [0.61, 0.61, 0.61, null], "900 K": [0.61, 0.61, 0.61, 0.5]}, "highest_power_factor_over_relaxation_time_1e10_W_per_m_K2_s": {"300 K": 3.2, "600 K": 8.6, "900 K": 15}, "doping_at_that_power_factor_per_cm3": {"300 K": 4e+19, "600 K": 1e+20, "900 K": 2e+20}, "seebeck_coefficient_at_that_power_factor_microvolt_per_K": {"300 K": -131, "600 K": -137, "900 K": -148}, "gap_of_these_bands_eV": 7.76}, "structure": {"cell": {"a": 11.44, "c": 6.48}, "sites": [["Al", "3a", 0, 0, 0], ["Al", "9b", 0.0243, 0.7675, 0.0578], ["B", "9b", 0.185, 0.0422, 0.3136], ["B", "9b", 0.1968, 0.1356, 0.6579], ["O", "9b", 0.0578, 0.155, 0.1805], ["O", "9b", 0.0702, 0.6844, 0.2594], ["O", "9b", 0.1549, 0.1176, 0.8594], ["O", "9b", 0.1622, 0.0274, 0.5254], ["O", "9b", 0.1748, 0.7979, 0.8999]], "relaxed_in": "r²SCAN", "starting_structure": "a calculated one from the Materials Project"}, "ground_state": {"method": "r²SCAN", "program": "dft", "energy_above_hull_meV_per_atom": 0, "magnetic_order": "none"}, "notes_on_the_results": {"notes": ["The bands are r²SCAN's, corrected by a fit to HSE06's own levels at 36 k-points. Near the edges the fit misses a point that is left out of it by about 2 meV, on average.", "The bands have a gap of 7.76 eV, against a gap of 6.60 eV in r²SCAN with spin–orbit coupling.", "Within 0.3 eV of their bottom, the conduction bands have minima at Γ (one valley).", "A null Seebeck coefficient at one doping is where the Fermi level would lie over 0.5 eV beyond the gap, which wasn't calculated."], "on_the_method": {"known_error": "In our only tests with gaps over 1 eV in r²SCAN, on three oxides and TiCoSb, whose gaps reach 2.2 eV, it fell short of all 14 measured coefficients, typically by a third."}}, "run_times": {"this_property": ["r²SCAN+SOC single point with band energies, 6 runs (25 atoms, 54 k-points): from 16 s (bands at 16 k-points) to 53 s (bands at 32 k-points) on 16 vCPUs, summing to 2.9 min.", "Gaussian-process model of a hybrid's correction to the bands, 3 runs: 1 to 2 s each on 4 vCPUs (AMD EPYC), summing to 4 s.", "HSE06+SOC single point with band energies, 2 runs (25 atoms, 3×3×3 k-mesh, light settings): 4.9 min (bands at 12 k-points) and 6.3 min (bands at 18 k-points) on 16 vCPUs (AMD EPYC).", "BoltzTraP2, band interpolation and Boltzmann transport (25 atoms, 26 bands, 92 irreducible k-points): 11 s on 4 vCPUs (AMD EPYC).", "BoltzTraP2, band interpolation and search for valleys (25 atoms, 26 bands, 92 irreducible k-points): 3 s on 4 vCPUs (AMD EPYC).", "Together these used 3.8 vCPU-hours."]}}